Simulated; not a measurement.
{"formula": "C6H12CoN8O8", "space_group": "P-1", "property": "surface energy and band edges", "of": {"face": "(1 -1 1)", "terminations": ["O (out of OH), with N at 0.51 Å, N at 0.79 Å, C at 1.38 Å, H (out of NH) at 1.53 Å, 2 O (out of CO2) at 1.83 Å, NH at 2.07 Å, H at 2.30 Å, O at 2.49 Å, H at 2.57 Å, Co at 3.02 Å, H at 3.14 Å, H at 3.46 Å, O at 3.54 Å, H at 3.73 Å, NH at 3.97 Å, CO2 at 4.20 Å, NH at 4.49 Å, C at 4.66 Å, OH at 4.88 Å, C at 5.15 Å, N at 5.25 Å, N at 5.38 Å, N at 5.53 Å, N at 5.65 Å, C at 5.75 Å, OH at 6.02 Å, C at 6.25 Å, NH at 6.42 Å and CO2 at 6.71 Å beneath it as cut", "H, with C (out of CO2) at 1.03 Å, N (out of NH) at 1.33 Å, OH at 1.74 Å, C at 2.01 Å, N at 2.23 Å, N at 2.51 Å, C at 2.61 Å, H (out of OH) at 2.86 Å and C at 3.11 Å beneath it as cut"]}, "method": {"name": "r²SCAN+rVV10 on a slab", "program": "dft"}, "notes": ["The cut isn't flat, but goes round some atoms.", "The slab's two sides differ, so its energy and stress are their means, and any pair of numbers is in the order of the terminations.", "The slab is bare and stoichiometric. A learned potential (PET-OMat) chose its cut and starting positions, from which r²SCAN+rVV10 relaxed it, with its middle held.", "The remaining notes are on the crystal's structure and ground state.", "Without a U, the gap in r²SCAN+rVV10 of a compound with moments on an open d shell can be several times too narrow.", "r²SCAN+rVV10 can choose the wrong magnetic order, or give one to a crystal that really has none."], "caution": "Some of these results are doubtful; see the notes after them.", "values": {"mean_surface_energy_J_per_m2": null, "ionisation_energy_eV": null, "electron_affinity_eV": null}, "structure": {"cell": {"a": 6.598, "b": 7.004, "c": 8.261, "alpha": 108.37, "beta": 89.71, "gamma": 106.28}, "sites": [["Co", "1a", 0, 0, 0], ["C", "2i", 0.128, 0.6764, 0.11], ["C", "2i", 0.1291, 0.4805, 0.1137], ["C", "2i", 0.13, 0.1963, 0.403], ["O", "2i", 0.3028, 0.5833, 0.5344], ["O", "2i", 0.3206, 0.0825, 0.997], ["O", "2i", 0.3865, 0.5402, 0.7735], ["O", "2i", 0.4424, 0.0219, 0.6878], ["N", "2i", 0.0008, 0.3041, 0.0039], ["N", "2i", 0.0475, 0.1176, 0.2641], ["N", "2i", 0.2146, 0.2602, 0.561], ["N", "2i", 0.3045, 0.4704, 0.6246], ["H", "2i", 0.234, 0.8184, 0.1985], ["H", "2i", 0.2339, 0.4662, 0.2067], ["H", "2i", 0.3585, 0.0873, 0.6378], ["H", "2i", 0.3775, 0.0628, 0.8826], ["H", "2i", 0.3882, 0.8707, 0.6288], ["H", "2i", 0.4216, 0.1989, 0.082]], "relaxed_in": "r²SCAN+rVV10", "starting_structure": "a measured one from the Crystallography Open Database", "slab": {"atoms": 210, "thickness_A": 29.2, "surface_cell": {"a": 8.17, "b": 8.99, "gamma": 75.7}}}, "ground_state": {"method": "r²SCAN+rVV10", "program": "dft", "energy_above_hull_meV_per_atom": 386, "magnetic_order": "antiferromagnetic", "kind_of_order_is_decided_in_this_method": false}, "notes_on_the_results": {"notes": ["More than 3.5 Å below the face, neighbouring atoms move 0.6 Å against each other as the slab relaxes, so it may no longer be a piece of this crystal. So its figures are unreliable, and none is given as a value.", "The cut breaks 1.4 Co–N (2.12 Å) bonds per nm², besides 2.8 H···N (1.98 Å) and 2.8 H···O (1.93 Å) hydrogen bonds, for the two new faces together.", "The remaining notes are on the crystal's structure and ground state.", "Its volume ends 6% smaller than in the measured structure from which it began. The calculation leaves out thermal and zero-point expansion.", "With one of its ions in another spin state, the crystal lies about as low, and the real one may be in that state. With one of its ions in another spin state, the crystal lies lower than in the state to which the values belong."], "on_the_method": {"known_error": "None applies, since it gives no value."}}, "run_times": {"this_property": ["The learned potential PET-OMat, first guess at the structure, which DFT may not use (70 atoms): 22 s on 4 vCPUs (AMD EPYC).", "The learned potential PET-OMat, screening and relaxations of candidate slabs, 8 runs: from 7 s (at most 96 atoms) to 24 min (at most 200 atoms, 9 faces) on 16 vCPUs, summing to 45 min.", "r²SCAN+rVV10 single point, 13 runs (spin-polarised): from 40 s (70 atoms, 24 k-points) to 12 min (210 atoms, 9 k-points, cell with vacuum) on 16 vCPUs (Intel Xeon), summing to 42 min.", "r²SCAN+rVV10 relaxation in a fixed cell, 8 runs (4 k-points, spin-polarised, cell with vacuum): from 3.1 min (140 atoms, 11 steps) to 27 min (210 atoms, 25 steps) on 16 vCPUs (Intel Xeon), summing to 82 min.", "r²SCAN+rVV10 single point with band energies, 5 runs (spin-polarised): from 17 s (70 atoms, 12 k-points, bands at 1 k-point) to 16 min (210 atoms, 9 k-points, bands at 20 k-points, cell with vacuum) on 16 vCPUs (Intel Xeon), summing to 38 min.", "HSE06 single point with band energies (70 atoms, 12 k-points, bands at 1 k-point, spin-polarised): 1.7 min on 32 vCPUs (Intel Xeon).", "Together these used 56 vCPU-hours.", "These runs were for 4 cuts of its faces together."]}}